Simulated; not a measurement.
{"formula": "K2DyTmSe4", "space_group": "P2/m", "property": "relaxed structure and formation energy", "method": {"name": "r²SCAN+rVV10", "program": "our DFT code"}, "notes": ["A learned potential took the relaxation's first steps, and DFT finished it. No distortion of lower symmetry was looked for, except any that an order of spins or orbitals brings, so the crystal may be unstable against one.", "The hull is built from a list of measured and predicted phases of these elements, in the same method. Most of those were relaxed by a learned potential and then loosely by DFT, which in a few left the potential's cell as it was.", "A label such as K1 counts that element's sites, in the structure's order.", "The formation energy is relative to bcc K, hcp Dy (taken without spin, though weak 5d moments would lower that metal by about 20 meV per atom in r²SCAN with 4f frozen), hcp Tm (taken without spin, though weak 5d moments would lower that metal by about 25 meV per atom in r²SCAN with 4f frozen) and trigonal Se.", "Our list of phases has no other structure of this formula, so none was compared.", "Dy and Tm are calculated as trivalent, with their 4f electrons held in the core, so those moments and levels are left out. Their PAW files are pslibrary's, regenerated with an added f projector that was set by agreement with VASP.", "Holding 4f in the core leaves false steps in formation energy from one lanthanide to the next. The energy above the hull mostly cancels these steps. A frozen 4f shell overstates the lanthanides' contraction. In our r²SCAN tests against measured cells, insulators' volumes were typically 2% too large with Pr or Nd and 1 to 2% too small with Dy to Tm, against 0.5% too large with Y, La or Lu. Tm's empty 4f level may really lie below the conduction band, and narrow the gap.", "The gap in r²SCAN+rVV10 is usually too narrow, unless a real 4f level lies inside it."], "structure": {"cell": {"a": 7.17, "b": 4.138, "c": 7.918, "beta": 107.57}, "sites": [["K", "1a", 0, 0, 0], ["K", "1e", 0.5, 0.5, 0], ["Dy", "1f", 0, 0.5, 0.5], ["Tm", "1g", 0.5, 0, 0.5], ["Se", "2m", 0.2385, 0, 0.7069], ["Se", "2n", 0.2676, 0.5, 0.2945]], "relaxed_in": "r²SCAN+rVV10", "before_relaxation": {"source": "a calculated one from the Alexandria database", "space_group": "P2/m", "cell": {"a": 7.253, "b": 4.188, "c": 8.049, "beta": 107.48}, "sites": [["K", "1a", 0, 0, 0], ["K", "1e", 0.5, 0.5, 0], ["Dy", "1f", 0, 0.5, 0.5], ["Tm", "1g", 0.5, 0, 0.5], ["Se", "2m", 0.2375, 0, 0.7045], ["Se", "2n", 0.2683, 0.5, 0.2968]]}}, "values": {"formation_energy_eV_per_atom": -2.052, "energy_above_hull_meV_per_atom": 1, "band_gap_eV": 2.25, "gap_is_direct": true, "least_direct_gap_eV": 2.25, "density_g_per_cm3": 5.38, "volume_Å3_per_atom": 28.0, "magnetic_order_without_4f_moments": "none", "dimensions_of_bonding": 3, "is_polar": false, "nearest_neighbours_Å": {"Tm–Se": 2.84, "Dy–Se": 2.86, "K–Se": 3.25}, "neighbours": {"K1": "6 Se at 3.27 Å [KSe₆ octahedron, angles 78 to 102°]", "K2": "6 Se at 3.25 Å [KSe₆ octahedron, angles 78 to 102°]", "Dy": "6 Se (4 at 2.86 and 2 at 2.87 Å) [DySe₆ octahedron, angles 86 to 94°]", "Tm": "6 Se at 2.84 Å [TmSe₆ octahedron, angles 86 to 94°]", "Se1": "1 Tm at 2.84 Å, 2 Dy at 2.86 Å and 3 K (2 at 3.25 and 1 at 3.27 Å)", "Se2": "2 Tm at 2.84 Å, 1 Dy at 2.87 Å and 3 K (1 at 3.25 and 2 at 3.27 Å)"}, "lowest_mixture_of_other_formulas": [{"formula": "KDySe2", "space_group": "R-3m", "share_of_atoms": 0.5, "formation_energy_eV_per_atom": -2.059, "structure_is_by_analogy": true}, {"formula": "KTmSe2", "space_group": "R-3m", "share_of_atoms": 0.5, "formation_energy_eV_per_atom": -2.048, "structure_is_by_analogy": true}], "energy_above_that_mixture_meV_per_atom": 1}, "notes_on_the_results": {"notes": ["Through its 6 Se, Dy shares edges with 2 Dy and 4 Tm. Through its 6 Se, Tm shares edges with 4 Dy and 2 Tm. That count leaves out K.", "No moments survive from a start with parallel spins.", "The band gap is direct, at Γ. The conduction bands are as low at the zone-boundary point k = (0.5, 0.5, −0.5), to within 0.01 eV. Here k is in the reciprocal axes of the conventional cell."], "on_the_method": {"known_error": "On compounds with a large volume per atom in our tests, it missed measured formation enthalpies by 0.06 eV per atom and volumes by 1.7% on average. Its competing phases and elements may have used any of our builds. Put on one zero, their energies agreed within 0.13 meV per atom in nine of ten, but about one magnetic run in fifty ended in another state."}}, "run_times": {"relaxation_and_ground_state": ["The learned potential PET-OMat, first guess at the structure, which DFT may not use (8 atoms): 9 s on 4 vCPUs (AMD EPYC).", "Our DFT code, r²SCAN+rVV10 single point, 2 runs (8 atoms): 20 s (48 k-points, spin-polarised) and 23 s (168 k-points) on 4 vCPUs (Intel Xeon).", "Our DFT code, r²SCAN+rVV10 relaxation (8 atoms, 48 k-points, 5 steps): 31 s on 4 vCPUs (Intel Xeon).", "Our DFT code, r²SCAN+rVV10 single point with band energies (8 atoms, 48 k-points, bands at 96 k-points): 7 s on 16 vCPUs (Intel Xeon).", "Our DFT code, r²SCAN+rVV10 single point with band energies (8 atoms, 48 k-points, bands at 21 k-points): 11 s on 4 vCPUs (Intel Xeon).", "Together these used 8.1 vCPU-minutes."]}}